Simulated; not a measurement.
{"property": "capture of carriers at a defect's level", "host": "Hf₀.₅Zr₀.₅O₂ in hafnia's polar orthorhombic form, with Hf and Zr in alternate (001) planes", "formula": "HfZrO4", "space_group": "Pc", "defect": "Al on a site of Hf next to a vacancy of O", "symbol": "Al_Hf–v_O", "level": "(0/-1)", "lies_on": "site 3 of O's 4 kinds (2 Hf and 2 Zr at a mean 2.19 Å in the crystal)", "series": ["Capture at the levels of Al_Hf–v_O in Hf₀.₅Zr₀.₅O₂ in hafnia's polar orthorhombic form, with Hf and Zr in alternate (001) planes", "Capture at the (0/-1) level of Al_Hf in Hf₀.₅Zr₀.₅O₂ in hafnia's polar orthorhombic form, with Hf and Zr in alternate (001) planes, alone and with a neighbouring defect", "Capture at the (0/-1) level of v_O in Hf₀.₅Zr₀.₅O₂ in hafnia's polar orthorhombic form, with Hf and Zr in alternate (001) planes, alone and with a neighbouring defect"], "method": "Every value is calculated by DFT, and not measured, in our plane-wave PAW DFT code. Each is under its method's name: the screened hybrid HSE06; DD-r²SCAN, which is r²SCAN with a share of 1/ε∞ = 0.205 of unscreened exact exchange; the middle-range hybrid HISS; or plain r²SCAN, whose gap is too narrow. The cell has 144 sites, on r²SCAN's lattice, with one mean-value k-point and smooth cutoffs centred on 510 eV (HSE06 and HISS) and 540 eV (DD-r²SCAN and r²SCAN). Each charge's start came from a search of many sites, shapes and spins in r²SCAN and HSE06, on an earlier build. HSE06 relaxed those starts. To find two states that a downhill path joins, one charge's structure is then given the other charge and relaxed. Each method relaxed both states at those spins, and followed each along the line through the minima, with closed shells kept unpolarised. Lower electronic states were searched for at both minima's structures, and not at the other points. The points take a looser SCF tolerance than the default, which moved a test's energy by under 0.2 meV. Where the carrier leaves its orbital on the defect, the difference of the two curves is extended as a straight line. Levels have Kumagai and Oba's correction (Phys. Rev. B 89, 195205), and count from that method's own band edges. The ions beyond the cell are added, as a second vibration that a point charge displaces, to the relaxation energies, Huang–Rhys factors, light, barriers and cross-sections. Cross-sections follow Alkauskas, Yan and Van de Walle (Phys. Rev. B 90, 075202), on each method's anharmonic curves. All take HSE06's electron–phonon coupling with the bands within 26 meV of the edge, uncorrected for the cell's charge, and a point charge's Sommerfeld factor at HSE06's harmonic mean mass. That analysis is by our own code. There is no spin–orbit coupling, dispersion term, vibrational entropy or narrowing of the gap by vibrations.", "lab_check": {"result": "This kind missed most of the marks that were set before it was compared with measurements. Only its levels passed. The figures are HSE06's, mostly for Si, Ge and GaN, and no gate oxide or silicon nitride was checked.", "levels": "Passed in HSE06 and DD-r²SCAN, and missed in the other two. 55 of 57 were found, and missed by 0.13 eV on average (10% of the gap), and by up to 0.67. DD-r²SCAN's missed by 0.13, HISS's by 0.18 and r²SCAN's by 0.28. Differences within a host missed by 0.14 eV, which is 90% of their mean size, though those over 0.2 eV had the right sign in 93% of pairs. The only three in oxides (Ga₂O₃ and ZnO) were all about 0.4 eV too shallow (34 to 71% of their depth). HSE06's gaps of GaN and AlN are 8% too narrow, and the other hybrids' 5 to 16% too wide. Oxides' gaps may be further off.", "relaxation_energies": "Missed. 20 were too large by 0.17 eV on average (53% of the measured mean), as an offset and not a factor, and the other hybrids' were larger still. In GaN about 0.07 eV of that comes from how the measured ones are defined. Changes within a host were good to 28%, and those over 0.1 eV had the right sign in 96% of pairs. Ten phonon energies were 37% too low, largely as they leave out the ions beyond the cell.", "light": "Missed. All 16 energies were too low, by 0.45 eV on average (17%; DD-r²SCAN's missed by 12% and HISS's by 11%) and by up to 1.3 in ZnO, though changes over 0.2 eV within a host all had the right sign. Ten widths in GaN were within 11% on average, but their order was unreliable.", "cross_sections": "Missed badly. 30 of 44 got a value. The 16 that release under three times their relaxation energy were off by a median factor of 10, and by up to 10⁵. The other 14 were off by a median factor of about 6,000, and by up to 10¹⁰ or more, nearly all too low, as were all 7 at attractive centres.", "barriers": "Missed. The cross-sections' own had a value for only 11, which missed by 0.02 eV on average, or as much as their size. Of the 16 classical barriers on the curves, 8 were under 0.1 eV, and the rest were 0.12 to 2.3 eV. So a high barrier or a small cross-section here doesn't show that the real capture is slow."}, "known_error": "A random sample, of 69 levels of 25 defects, was repeated in HSE06 in a cell about twice as large, at one k-point. In gaps over 2 eV the levels moved by 0.3% of the gap on average, the relaxation energies by 1.5% of their mean and the barriers by 5% of theirs. In narrower gaps those were 1.3%, 7% and 27%, the last mostly in a few cases. Cross-sections typically moved under twofold, but at worst by over 10⁵ (in Ge). By the later, fuller set of those repeats, about one in nine distances between the minima, and one in seven Huang–Rhys factors, moved by 10% or more. Searching 26 crossings in all coordinates changed their barriers by about 20% of their mean, and lowered 5 by over 0.1 eV. In a small cell, VASP's HSE06 repeated 172 sums of the two relaxation energies to 0.3% of their mean in the wider gaps, and to 0.5% in the narrower. In one more it ended in another electronic state, and was 55% higher. A barrier that rests on an extended curve is rough. Searching 61 defects again, with three times the random moves, found a lower state at 7 of their 183 stable charges (4%).", "definitions": "Q is the mass-weighted distance along the straight line from the higher charge's minimum (x = 0) to the lower's (x = 1). A charge's relaxation energy is its energy at the other's structure above its own minimum. Its phonon energy is from the cell's curvature along Q about that minimum, and its Huang–Rhys factor counts the phonons in its relaxation. A barrier on the curves is the least classical energy at which the two states meet, with the carrier at its band's edge. Tunnelling or a crossing off the line can make a real activation energy far lower, and a repulsive centre's field adds to it. Marcus's is (released − λ)²/4λ, for the mean relaxation energy λ, where the two are within twofold. A capture is inverted if it releases more than the final charge's relaxation energy. Light's energies are vertical ones, between the level and that band's edge. They're given where they lie in the gap and both charges keep the carrier on the defect, and don't show that it glows. A width is at half height, for a Gaussian. It takes one vibration along the line for all those in the cell, and so is narrower than they would give wherever soft and stiff ones both take part. A cross-section is for direct capture by many phonons alone, into one final structure, and is the coefficient over √(3kT/m), with the density-of-states mass. It leaves out capture through excited or hydrogen-like states, other vibrations, Auger capture and light, so a real one can be far larger. The carrier is taken to be in its band, though many oxides trap holes by themselves. A host's atom between the sites, with an empty site beside it, has sometimes just swung aside by about 1 Å, with its bonds whole. A small v is a vacancy.", "notes_with_values_in_HSE06_unless_they_name_another_method": ["In this host HSE06 traps a hole with no defect, about 0.35 eV from its band's edge. So a defect binds one only by as much as its level is deeper than that."], "band_gap_eV": {"HSE06": 5.62, "DD-r²SCAN": 6.33, "HISS": 6.49, "r²SCAN": 4.47}, "level_above_valence_band_eV": {"HSE06": 4.32, "DD-r²SCAN": 4.74, "HISS": 4.99, "r²SCAN": 3.55}, "distance_between_the_minima_u½Å": {"HSE06": 2.4, "DD-r²SCAN": 2.37, "HISS": 2.42, "r²SCAN": 2.28}, "longest_move_of_an_atom_Å": {"HSE06": 0.11, "DD-r²SCAN": 0.11, "HISS": 0.12, "r²SCAN": 0.11}, "part_of_each_relaxation_energy_from_ions_beyond_the_cell_eV": 0.29, "states": [{"charge": 0, "net_spin_μB": 1, "structure_in_HSE06": "One Al lies on a 7-fold site of Hf, with 6 O at 1.90 to 2.14 Å. A 4-fold site of O is empty, 2.49 Å from the Al.", "relaxation_energy_eV": {"HSE06": 0.92, "DD-r²SCAN": 0.94, "HISS": 1.0, "r²SCAN": 0.84}, "phonon_energy_meV": {"HSE06": 30, "DD-r²SCAN": 31, "HISS": 32, "r²SCAN": 30}, "Huang_Rhys_factor": {"HSE06": 24.0, "DD-r²SCAN": 24.0, "HISS": 26.0, "r²SCAN": 22.0}}, {"charge": -1, "net_spin_μB": 0, "structure_in_HSE06": "One Al lies on a 7-fold site of Hf, with 6 O at 1.90 to 2.15 Å. A 4-fold site of O is empty, 2.48 Å from the Al.", "relaxation_energy_eV": {"HSE06": 0.86, "DD-r²SCAN": 0.89, "HISS": 0.94, "r²SCAN": 0.76}, "phonon_energy_meV": {"HSE06": 30, "DD-r²SCAN": 31, "HISS": 31, "r²SCAN": 29}, "Huang_Rhys_factor": {"HSE06": 23.0, "DD-r²SCAN": 23.0, "HISS": 24.0, "r²SCAN": 20.0}}], "electron_capture": {"reaction": "Al_Hf–v_O(0) + e⁻ → Al_Hf–v_O(-1)", "centre": "neutral", "energy_released_eV": {"HSE06": 1.3, "DD-r²SCAN": 1.59, "HISS": 1.51, "r²SCAN": 0.92}, "barrier_on_the_curves_eV": {"HSE06": 0.07, "r²SCAN": 0.01}, "Marcus's_barrier_eV": {"HSE06": 0.05, "DD-r²SCAN": 0.13, "HISS": 0.07, "r²SCAN": 0.0}, "emitted_light_eV": {"HSE06": 0.44, "DD-r²SCAN": 0.71, "HISS": 0.56, "r²SCAN": 0.16}, "its_width_at_0_K_eV": {"DD-r²SCAN": 0.47}, "absorbed_light_that_frees_the_carrier_eV": {"HSE06": 2.23, "DD-r²SCAN": 2.53, "HISS": 2.5, "r²SCAN": 1.76}, "doubts_on_the_cross_section": "With the coupling at Al_Hf–v_O(0) instead, HSE06 gives 7.2e-17 cm².", "direct_multiphonon_cross_section_at_300_K_cm²": {"HSE06": 1.1e-15, "DD-r²SCAN": 1.1e-16, "HISS": 5e-16, "r²SCAN": 3.9e-15}, "its_range_among_the_hybrids_in_decades": 1.0, "in_HSE06": {"coupling_eV_per_u½Å": 0.016, "coupling_taken_at": "Al_Hf–v_O(-1)", "Sommerfeld_factor_at_300_K": 1.0, "coefficient_at_300_K_cm³_per_s": 9.5e-09, "cross_section_cm²": {"150 K": 1.1e-15, "450 K": 1.2e-15}, "its_activation_energy_near_300_K_eV": 0.01}}, "hole_capture": {"reaction": "Al_Hf–v_O(-1) + h⁺ → Al_Hf–v_O(0)", "centre": "attractive", "energy_released_eV": {"HSE06": 4.32, "DD-r²SCAN": 4.74, "HISS": 4.99, "r²SCAN": 3.55}, "barrier_on_the_curves_eV": {"HSE06": "over 2.5", "DD-r²SCAN": "over 2.5", "HISS": "over 2.5"}, "Marcus's_barrier_eV": {"HSE06": "over 2.5", "DD-r²SCAN": "over 2.5", "HISS": "over 2.5", "r²SCAN": 2.35}, "emitted_light_eV": {"HSE06": 3.39, "DD-r²SCAN": 3.8, "HISS": 3.99, "r²SCAN": 2.71}, "its_width_at_0_K_eV": {"HSE06": 0.49, "DD-r²SCAN": 0.5, "HISS": 0.51, "r²SCAN": 0.48}, "absorbed_light_that_frees_the_carrier_eV": {"HSE06": 5.18, "DD-r²SCAN": 5.62, "HISS": 5.93, "r²SCAN": 4.31}, "doubts_on_the_cross_section": "In HSE06 the capture releases over three times its relaxation energy, where one vibration gives far too little, and other routes usually take over. An attractive centre often captures much faster through its hydrogen-like states.", "direct_multiphonon_cross_section_at_300_K_cm²": {"HSE06": "under 1e-24", "DD-r²SCAN": "under 1e-24", "HISS": "under 1e-24", "r²SCAN": "under 1e-24"}, "in_HSE06": {"coupling_eV_per_u½Å": 0.0052, "coupling_taken_at": "Al_Hf–v_O(0)", "Sommerfeld_factor_at_300_K": 9.0}}, "agreement_between_methods": {"the_level_lies": {"in the gap's upper half": "HSE06, DD-r²SCAN, HISS and r²SCAN"}, "the_lower_barrier_on_the_curves_is": {"the electron's": "HSE06, DD-r²SCAN, HISS and r²SCAN"}, "the_electron's_capture_is": {"inverted": "HSE06, DD-r²SCAN, HISS and r²SCAN"}, "the_hole's_capture_is": {"inverted": "HSE06, DD-r²SCAN, HISS and r²SCAN"}, "range_of_λ_among_the_hybrids_as_percent_of_its_mean": 8}, "atoms_in_HSE06": {"orbital_that_takes_the_carrier": "By Löwdin's projections at x = 0.5 and one k-point, which can make like atoms differ, it has 29% on Hf1 (mostly d), 27% on Zr1 (mostly d) and 22% on Zr2 (mostly d), and 4% on the half of the atoms that is furthest from the defect.", "bonds_and_near_distances_that_change_most_Å_from_0_to_-1": ["Hf1–Zr1 3.515 → 3.329", "Zr1–Zr2 3.603 → 3.420", "Hf1–Zr2 3.443 → 3.287", "Hf2–O3 2.715 → 2.588", "Zr1–O13 2.119 → 2.238", "Hf1–O12 2.112 → 2.212", "Zr2–O14 2.042 → 2.119", "Zr2–O11 2.274 → 2.337", "Zr1–O10 2.025 → 2.070"], "shortest_distances_between_a_vacancy's_neighbours_Å": ["Hf–Zr 3.44 → 3.29 (3.43 in the perfect crystal)", "Hf–Zr 3.51 → 3.33 (3.48 in the perfect crystal)", "Zr–Zr 3.60 → 3.42 (3.54 in the perfect crystal)", "Zr–Al 3.67 → 3.60 (3.48 in the perfect crystal)", "Hf–Al 3.79 → 3.73 (3.53 in the perfect crystal)", "Zr–Al 4.13 → 4.06 (3.90 in the perfect crystal)"], "columns": "atom | place at x = 0, in Å from the defect's middle | move to x = 1, in Å | moments at x = 0 and 1, in μB | Bader charges likewise", "nearest_atoms": ["Al1 | 0.87 0.57 0.69 | -0.01 -0.01 0.01 | 0.02 0.00 | 2.59 2.59", "O1 | 1.24 1.43 2.34 | 0.00 0.00 0.00 | 0.00 0.00 | -1.46 -1.46", "O2 | -0.18 1.92 -0.15 | 0.01 0.00 0.01 | 0.01 0.00 | -1.49 -1.49", "O3 | 1.38 -0.66 -0.69 | 0.08 -0.04 0.04 | 0.01 0.00 | -1.47 -1.48", "O4 | 2.42 1.47 -0.10 | 0.00 0.00 -0.01 | 0.00 0.00 | -1.44 -1.44", "O5 | -0.59 -0.52 1.54 | 0.01 0.02 0.04 | 0.02 0.00 | -1.48 -1.48", "O6 | 2.00 -0.88 1.79 | 0.00 -0.01 0.03 | 0.00 0.00 | -1.42 -1.42", "Hf1 | -1.96 -1.95 0.57 | 0.02 0.05 -0.08 | 0.28 0.00 | 2.48 2.23", "Zr1 | -2.28 0.44 -1.99 | 0.07 -0.09 0.04 | 0.26 0.00 | 2.54 2.35", "Zr2 | 0.40 -1.96 -1.93 | -0.06 0.05 0.06 | 0.19 0.00 | 2.62 2.46", "O7 | -0.66 -0.54 -3.11 | 0.01 0.00 -0.05 | 0.02 0.00 | -1.42 -1.41", "O8 | -0.23 -2.91 -0.17 | 0.01 -0.03 0.03 | 0.03 0.00 | -1.40 -1.39", "O9 | -3.49 -0.95 -0.68 | -0.05 0.01 0.00 | 0.03 0.00 | -1.42 -1.40", "O10 | -1.40 2.12 -2.70 | 0.01 -0.01 0.01 | 0.00 0.00 | -1.37 -1.38", "Hf2 | 3.35 -1.97 0.64 | -0.02 0.02 -0.01 | 0.00 0.00 | 2.77 2.77", "O11 | 1.99 -0.94 -3.21 | 0.01 0.02 -0.01 | 0.00 0.00 | -1.39 -1.39", "O12 | -1.39 -2.89 2.37 | 0.01 0.00 0.01 | 0.01 0.00 | -1.37 -1.37", "O13 | -4.02 1.42 -2.69 | -0.02 -0.01 0.01 | 0.01 0.00 | -1.36 -1.36", "O14 | 1.25 -3.63 -2.73 | -0.02 -0.01 0.03 | 0.01 0.00 | -1.36 -1.37"]}, "curves_in_HSE06": {"columns": "x | Q in u½Å | the cell's energy in eV above its own minimum, of Al_Hf–v_O(0) | of Al_Hf–v_O(-1). Brackets mark a point that the curve leaves out, as one charge's electrons are changing their state there or before it, and a dash one that wasn't obtained.", "points": ["-2.09 | -5.00 | 2.407 | –", "-1.50 | -3.58 | 1.382 | (2.828)", "-0.97 | -2.33 | 0.597 | (1.984)", "-0.47 | -1.12 | 0.139 | 1.187", "0.00 | 0.00 | 0.000 | 0.577", "0.25 | 0.60 | 0.040 | 0.331", "0.50 | 1.20 | 0.159 | 0.150", "0.75 | 1.80 | 0.359 | 0.038", "1.00 | 2.40 | 0.638 | 0.000", "1.48 | 3.55 | 1.404 | 0.146", "1.97 | 4.72 | 2.491 | 0.609", "2.46 | 5.89 | 3.895 | 1.409", "2.96 | 7.10 | 5.676 | 2.610"]}, "host_crystal": {"primitive_cell_Å": ["0.0000 5.0511 0.0000", "-0.0077 0.0000 5.0781", "5.2654 0.0000 -0.0080"], "supercell_matrix": [[-2, 1, -1], [1, -2, -1], [-1, -2, 1]], "nearest_image_Å": 12.5, "means_over_directions_in_r²SCAN": {"optical_permittivity": 4.88, "static_permittivity": 23.6, "mean_longitudinal_optical_phonon_meV": 83}, "masses_of_one_band_and_valley_in_HSE06": {"electron": {"density_of_states": 1.8, "harmonic_mean": 1.8}, "hole": {"density_of_states": 2.5, "harmonic_mean": 1.7}}}, "run_times": ["HSE06 relaxation and search for lower electronic states in our DFT code, 3 runs (143 atoms): 29 to 33 s each on one H100.", "HSE06 in our DFT code: both charges' relaxations, the points of both curves, and the searches for lower electronic states (143 atoms): 244 s on one H100.", "HSE06 relaxation of the perfect supercell, and band edges in the primitive cell, in our DFT code (144 atoms): 24 s on one H200.", "HSE06 electron–phonon couplings with the band edges in our DFT code (143 atoms): 141 s on one H100.", "DD-r²SCAN in our DFT code: both charges' relaxations, the points of both curves, and the searches for lower electronic states (143 atoms): 266 s on one H100.", "DD-r²SCAN relaxation of the perfect supercell, and band edges in the primitive cell, in our DFT code (144 atoms): 24 s on one H200.", "HISS in our DFT code: both charges' relaxations, the points of both curves, and the searches for lower electronic states (143 atoms): 275 s on one H100.", "HISS relaxation of the perfect supercell, and band edges in the primitive cell, in our DFT code (144 atoms): 34 s on one H200.", "r²SCAN in our DFT code: both charges' relaxations, the points of both curves, and the searches for lower electronic states (143 atoms): 1,134 s on 32 vCPUs (Intel Xeon 6975P-C).", "r²SCAN relaxation of the perfect supercell, and band edges in the primitive cell, in our DFT code (144 atoms): 17 s on 32 vCPUs (AMD EPYC)."]}